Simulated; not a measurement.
{"formula": "GaZrF5", "space_group": "P2_1/c", "property": "refractive index and optical absorption", "method": {"name": "r²SCAN by independent particles, moved to HSE06's gap, without excitons, local fields, phonons or spin–orbit coupling", "program": "dft", "known_error": "In our tests on 54 crystals with direct gaps over 1.2 eV, it missed the refractive index measured below the gap by 3% on average, while Abbe numbers were about a quarter too high, and absorption near the edge was often only half the measured."}, "notes": ["The onsets rest on HSE06's gap, which is too narrow in such halides, and leave out excitons, which lower a real edge and so take back part of that error. In our tests on five, that gap lay from 1.5 eV under the measured edge of absorption to 0.3 above it.", "The remaining notes are on the crystal's structure and ground state.", "The gap of a halide in r²SCAN is typically 25 to 35% too narrow, by our tests."], "caution": "The crystal's structure or ground state is in some doubt; see the notes after the results.", "values": {"refractive_index_at_long_wavelengths": 1.75, "electronic_permittivity": 3.06, "refractive_index_at_589_nm": 1.79, "refractive_index_at_589_nm_by_polarisation": {"along b": 1.76, "at 35° from a": 1.76, "at 16° from c": 1.85}, "birefringence_at_long_wavelengths": 0.074, "birefringence_at_589_nm": 0.095, "abbe_number": 25, "onset_of_direct_absorption_at_1_per_μm_eV": 4.39, "onset_above_band_gap_eV": 0.07, "onset_of_direct_absorption_at_10_per_μm_eV": 4.75, "direct_absorption_at_589_nm_per_μm": 0, "efficiency_of_an_ideal_solar_cell_0.5_μm_thick_by_direct_absorption_percent": 0.0}, "structure": {"cell": {"a": 6.698, "b": 8.001, "c": 7.87, "beta": 108.39}, "sites": [["Ga", "4e", 0.0295, 0.0984, 0.3353], ["Zr", "4e", 0.4911, 0.6607, 0.6622], ["F", "4e", 0.1843, 0.7084, 0.6405], ["F", "4e", 0.2017, 0.2236, 0.715], ["F", "4e", 0.3118, -0.002, 0.9516], ["F", "4e", 0.4816, 0.5632, 0.2054], ["F", "4e", 0.4983, 0.213, 0.5628]], "relaxed_in": "r²SCAN", "starting_structure": "a guess, made by putting other elements into another crystal's structure, and relaxing or resizing it with learned potentials"}, "ground_state": {"method": "r²SCAN", "program": "dft", "energy_above_hull_meV_per_atom": 90, "magnetic_order": "none"}, "notes_on_the_results": {"notes": ["Every transition is moved up by 0.75 eV, which makes the least direct gap 4.37 eV, as in HSE06. The band gap in HSE06 is 4.33 eV, and without phonons nothing is absorbed between the two.", "The transition across r²SCAN's least direct gap, at Γ, is forbidden or nearly so: its Kane energy 2|p|²/m is under 0.01 eV. The first transition at that point whose mean Kane energy is 1 eV or more lies 0.53 eV higher.", "Some polarisation reaches 1 per μm at 4.37 eV, and at 4.78 eV all of them do, a spread of 0.41 eV. The first polarisation lies at 27° from c and the last at 44° from a, 89° apart.", "Up to 11 eV, the mean ε₂, smoothed by 0.1 eV, has peaks of 3.5 at 5.2 eV and 4.6 at 7.2 eV.", "The remaining notes are on the crystal's structure and ground state.", "The crystal's relaxation moved far from the starting structure."]}, "run_times": {"this_property": ["HSE06 single point with band energies (28 atoms, 20 k-points, bands at 7 k-points): 25 s on 16 vCPUs (AMD EPYC).", "r²SCAN single point with independent-particle optics (28 atoms, 48 k-points, 24-point k-mesh for the optics, 225 bands, k·p interpolation between the k-points): 46 s on 16 vCPUs (AMD EPYC).", "r²SCAN single point with independent-particle optics (28 atoms, 48 k-points, 1 k-point for the optics, 69 empty bands): 17 s on 16 vCPUs (AMD EPYC).", "Together these used 23 vCPU-minutes."]}}